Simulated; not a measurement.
{"material": "amorphous Hf₀.₈Zr₀.₂O₂ on monolayer MoTe₂", "family": "amorphous insulators on monolayer channels", "design": {"channel": "MoTe2", "host": "Hf", "guest": "Zr", "share": 0.2, "nitrogen": 0}, "what": "one periodic stack of amorphous Hf₀.₈Zr₀.₂O₂ and monolayer MoTe₂, with two interfaces", "formula": "Hf36Mo12Zr9H8O94Te24", "method": "A stack is periodic, with one perfect trigonal prismatic sheet of 12 formula units between the two faces of a film of the insulator. The film was melted and quenched alone by the learned potential PET-MAD, with every mass set to 25 u, and four hydrogens on each face, which extra anions balance (two H₂O in an oxide). Restraints kept it within 21 Å, the anions apart, and each hydrogen on an anion near its face. That potential, with D3's dispersion, laid the sheet on the film and set the stack's height. Then r²SCAN+rVV10 relaxed its atoms for up to about eight steps at Γ, and r²SCAN at one other k-point lined up the sheet and the film's middle by the potentials at their atoms. The insulator's edges are medians over 6 cells of the glass alone, which PET-MAD quenched and r²SCAN relaxed. They are from PBE0 with 1/ε∞ of exact exchange, in one snapshot of PET-MAD's zero-point and 300 K vibrations. The sheet is cut from the 2H crystal, as r²SCAN+rVV10 relaxes that. Its edges are the free sheet's in HSE06, each moved as spin–orbit coupling moves r²SCAN's. The code is our DFT code, but for the crystal, the spin–orbit shifts and the glass's ε∞, which are VASP's.", "check_against_measurements": {"summary": "This method failed its check, against 20 barriers for holes by photoemission on MoS₂ and WS₂ of one or more layers. A change of insulator was 1.31 eV off (root mean square), where 0.5 was allowed and predicting no change gives 1.28. The values were 1.0 eV off, and the worst, one each of TiO₂ and ZnO, 2.5 eV. Three changes of channel on silica were 0.95 eV off, against 0.57. Six conduction edges by internal photoemission were from 0.4 eV too low to 1.4 eV too high. These figures are from before hydrogen was tethered to the anions in the melt. The channel's gap, which the barrier for electrons subtracts, is unchecked, as are the density, the permittivity and the bonds.", "properties": {}}, "caveats": ["The barriers rest on the dipoles of the film's faces, which the potential and the assumed amount of hydrogen set, and the standard errors leave that out. The potential feels no long-range field, and nothing keeps a film unpolarised. So a stack's barriers are for the film's middle, between faces whose own can differ by 2 eV. An insulator that is grown on a sheet may meet it quite differently, and its screening of the sheet's gap isn't included.", "A stack has a gap if r²SCAN gives it over 0.3 eV at its one k-point. The others are averaged in, and the mean is unsound if they are the majority.", "By our own rule, a cell is partly crystallised if its cations' strongest Bragg peak is over half a perfect crystal's. Glassy ones have 0.15 to 0.4 of it, and some lie between.", "The hybrid's gaps of these glasses can miss those of real films by about 2 eV either way. Silica's is 9.9 eV against a measured 8.9 (Afanas'ev and Stesmans, 2000).", "The quick quench leaves defects in some films, such as molecules of water, or silicon with under four anions."], "this_stack": {"electron_barrier_ev": 2.265, "hole_barrier_ev": 2.429, "r2scan_gap_at_one_k_point_ev": 1.525}, "mean_of_all_stacks": {"electron_barrier_ev": 1.819, "hole_barrier_ev": 2.875, "percent_with_a_gap": 100.0}, "partly_crystallised": false, "strongest_bragg_peak_of_the_cations": 0.305, "closest_pair_across_without_hydrogen": {"atoms": "Te–O", "angstrom": 3.18}, "hydrogens_on_no_anion": 0, "quench_ps": 13.8, "structure_from_learned_potential": {"lattice_angstrom": [[12.271, 0.0, 0.0], [-6.135, 10.627, 0.0], [0.0, 0.0, 25.254]], "sites_fractional": [["Mo", 0.172, 0.6478, 0.0605], ["Te", 0.8366, 0.312, 0.989], ["Te", 0.8376, 0.3121, 0.1319], ["Mo", 0.3375, 0.9779, 0.06], ["Te", 0.0043, 0.6461, 0.9896], ["Te", 0.0053, 0.6464, 0.1318], ["Mo", 0.1708, 0.1452, 0.0612], ["Te", 0.8375, 0.8122, 0.9895], ["Te", 0.8376, 0.8128, 0.1315], ["Mo", 0.3384, 0.4785, 0.0605], ["Te", 0.0055, 0.1454, 0.9891], ["Te", 0.0038, 0.1457, 0.1319], ["Mo", 0.5033, 0.8117, 0.0596], ["Te", 0.169, 0.4793, 0.9912], ["Te", 0.1702, 0.4771, 0.1303], ["Mo", 0.5067, 0.312, 0.0625], ["Te", 0.1707, 0.9793, 0.9894], ["Te", 0.1717, 0.9787, 0.1317], ["Mo", 0.6707, 0.6456, 0.0607], ["Te", 0.341, 0.3096, 0.9917], ["Te", 0.3377, 0.3125, 0.1322], ["Mo", 0.8383, 0.9796, 0.0605], ["Te", 0.504, 0.6441, 0.9888], ["Te", 0.5034, 0.6459, 0.1312], ["Mo", 0.671, 0.1457, 0.0607], ["Te", 0.3372, 0.8113, 0.9874], ["Te", 0.3387, 0.8126, 0.1316], ["Mo", 0.8385, 0.4792, 0.0608], ["Te", 0.5047, 0.1465, 0.99], ["Te", 0.5039, 0.143, 0.1321], ["Mo", 0.0047, 0.8128, 0.0606], ["Te", 0.6706, 0.4778, 0.9902], ["Te", 0.6731, 0.4809, 0.1324], ["Mo", 0.002, 0.3101, 0.0603], ["Te", 0.6716, 0.9796, 0.9893], ["Te", 0.6701, 0.9779, 0.1312], ["O", 0.3998, 0.14, 0.6212], ["O", 0.0099, 0.0051, 0.7053], ["O", 0.1556, 0.4122, 0.3204], ["O", 0.5622, 0.8901, 0.727], ["O", 0.4606, 0.3436, 0.5764], ["O", 0.2168, 0.2778, 0.6666], ["O", 0.8838, 0.15, 0.5337], ["O", 0.497, 0.0841, 0.7439], ["O", 0.8531, 0.6831, 0.5856], ["O", 0.1025, 0.1796, 0.7794], ["O", 0.8566, 0.3392, 0.5655], ["Hf", 0.1942, 0.1428, 0.7248], ["O", 0.3839, 0.8095, 0.3866], ["O", 0.7389, 0.716, 0.7369], ["Hf", 0.9119, 0.1976, 0.617], ["O", 0.6643, 0.2605, 0.6722], ["Zr", 0.5975, 0.8032, 0.3573], ["O", 0.3051, 0.0292, 0.3545], ["Hf", 0.2061, 0.5454, 0.5912], ["Hf", 0.2257, 0.114, 0.397], ["O", 0.1144, 0.443, 0.5232], ["Hf", 0.5474, 0.0074, 0.8034], ["Hf", 0.0386, 0.518, 0.7856], ["Hf", 0.4482, 0.1947, 0.7917], ["O", 0.3083, 0.7087, 0.5379], ["O", 0.5101, 0.9031, 0.4891], ["Hf", 0.9955, 0.9223, 0.6273], ["O", 0.4506, 0.4639, 0.4769], ["O", 0.5906, 0.2315, 0.5145], ["O", 0.3866, 0.267, 0.7252], ["O", 0.8072, 0.2651, 0.3262], ["O", 0.0668, 0.3787, 0.6251], ["Hf", 0.6161, 0.778, 0.7674], ["Hf", 0.0507, 0.6736, 0.6625], ["Hf", 0.3177, 0.7129, 0.829], ["Zr", 0.2525, 0.3954, 0.4989], ["Hf", 0.5412, 0.2177, 0.4408], ["O", 0.2852, 0.5319, 0.4399], ["Hf", 0.031, 0.5783, 0.4173], ["O", 0.1366, 0.6245, 0.3544], ["O", 0.811, 0.9419, 0.7781], ["Hf", 0.7417, 0.5661, 0.4111], ["O", 0.0443, 0.5951, 0.5838], ["Hf", 0.3905, 0.7283, 0.6854], ["Hf", 0.7589, 0.6403, 0.6588], ["O", 0.4977, 0.6455, 0.7188], ["O", 0.2486, 0.2948, 0.3908], ["O", 0.7703, 0.1742, 0.4506], ["O", 0.072, 0.5539, 0.7108], ["Zr", 0.2768, 0.6546, 0.3106], ["O", 0.0523, 0.9968, 0.349], ["O", 0.5922, 0.3702, 0.7815], ["O", 0.6212, 0.4843, 0.6976], ["O", 0.3077, 0.6934, 0.7556], ["O", 0.2076, 0.2182, 0.5381], ["Zr", 0.5805, 0.5158, 0.5428], ["O", 0.6766, 0.7229, 0.5263], ["O", 0.3426, 0.8309, 0.2842], ["Hf", 0.145, 0.3847, 0.6977], ["Hf", 0.1584, 0.7551, 0.5376], ["O", 0.7585, 0.0765, 0.6548], ["O", 0.1958, 0.5236, 0.8402], ["Zr", 0.8628, 0.5155, 0.5488], ["Hf", 0.4737, 0.8981, 0.5691], ["O", 0.577, 0.0815, 0.5968], ["O", 0.9686, 0.2129, 0.6969], ["Hf", 0.4761, 0.4552, 0.75], ["Hf", 0.2836, 0.9493, 0.6372], ["Hf", 0.2934, 0.2301, 0.6065], ["Hf", 0.8632, 0.7704, 0.5084], ["O", 0.0204, 0.844, 0.8021], ["O", 0.365, 0.1687, 0.4468], ["O", 0.6023, 0.9624, 0.3252], ["O", 0.5151, 0.7069, 0.4293], ["O", 0.4292, 0.6337, 0.333], ["Hf", 0.1869, 0.8645, 0.7845], ["O", 0.7377, 0.5623, 0.4934], ["Hf", 0.9025, 0.1389, 0.7696], ["O", 0.2007, 0.5798, 0.24], ["O", 0.9505, 0.7732, 0.6856], ["Hf", 0.9349, 0.3226, 0.4934], ["O", 0.8539, 0.5402, 0.6735], ["Zr", 0.6048, 0.0668, 0.6791], ["O", 0.5629, 0.1045, 0.389], ["O", 0.8512, 0.9525, 0.4821], ["Hf", 0.1829, 0.3489, 0.8217], ["Hf", 0.9105, 0.858, 0.7509], ["Hf", 0.8904, 0.9419, 0.3972], ["O", 0.2349, 0.712, 0.6361], ["O", 0.2504, 0.3622, 0.8947], ["O", 0.1856, 0.7143, 0.4599], ["O", 0.3173, 0.9231, 0.5594], ["O", 0.0025, 0.9264, 0.5458], ["O", 0.3487, 0.8935, 0.8222], ["O", 0.7312, 0.1171, 0.7783], ["O", 0.9762, 0.2085, 0.8467], ["O", 0.4272, 0.9166, 0.6569], ["O", 0.6646, 0.9394, 0.5617], ["O", 0.9902, 0.705, 0.5034], ["O", 0.01, 0.4005, 0.4147], ["O", 0.8974, 0.4645, 0.4779], ["Hf", 0.3664, 0.7278, 0.4573], ["Hf", 0.7336, 0.1143, 0.3699], ["O", 0.131, 0.6923, 0.8198], ["O", 0.485, 0.7615, 0.6133], ["O", 0.1876, 0.0526, 0.6474], ["O", 0.8576, 0.446, 0.7799], ["O", 0.7689, 0.8453, 0.3392], ["Zr", 0.5784, 0.2518, 0.5906], ["Zr", 0.4152, 0.9543, 0.3423], ["O", 0.6091, 0.5872, 0.3747], ["O", 0.922, 0.1307, 0.3726], ["Hf", 0.6544, 0.7868, 0.5951], ["O", 0.6291, 0.3805, 0.4091], ["O", 0.5995, 0.6042, 0.614], ["O", 0.8015, 0.8376, 0.6409], ["O", 0.6905, 0.4449, 0.5838], ["O", 0.0748, 0.0407, 0.4447], ["O", 0.5191, 0.8202, 0.8275], ["O", 0.7068, 0.9474, 0.4122], ["Hf", 0.0195, 0.0927, 0.5167], ["O", 0.051, 0.3627, 0.7707], ["O", 0.3243, 0.4833, 0.5649], ["O", 0.187, 0.84, 0.7071], ["O", 0.2591, 0.0558, 0.7765], ["O", 0.2915, 0.4235, 0.7557], ["Hf", 0.7254, 0.4039, 0.7242], ["O", 0.5479, 0.5956, 0.8111], ["O", 0.2827, 0.5428, 0.6633], ["O", 0.0678, 0.2548, 0.4668], ["O", 0.1068, 0.8303, 0.6073], ["O", 0.8937, 0.5827, 0.3801], ["O", 0.3721, 0.3142, 0.8228], ["O", 0.5272, 0.1328, 0.8441], ["Zr", 0.4365, 0.5251, 0.4001], ["O", 0.8486, 0.7683, 0.4284], ["Hf", 0.0777, 0.2963, 0.3838], ["Hf", 0.7176, 0.0073, 0.4883], ["O", 0.9952, 0.092, 0.6021], ["H", 0.1822, 0.6346, 0.2196], ["H", 0.0474, 0.9617, 0.3146], ["H", 0.8256, 0.3509, 0.327], ["H", 0.1107, 0.4103, 0.2886], ["H", 0.3906, 0.3449, 0.8588], ["H", 0.59, 0.5868, 0.8415], ["H", 0.2529, 0.4318, 0.9134], ["H", 0.9294, 0.2242, 0.8732]]}, "structure_after_r2scan": {"lattice_angstrom": [[12.271, 0.0, 0.0], [-6.135, 10.627, 0.0], [0.0, 0.0, 25.254]], "sites_fractional": [["Mo", 0.1616, 0.5963, 0.0538], ["Te", 0.8271, 0.2594, 0.982], ["Te", 0.8264, 0.2592, 0.1257], ["Mo", 0.3293, 0.927, 0.0531], ["Te", 0.9945, 0.5937, 0.982], ["Te", 0.995, 0.5945, 0.1249], ["Mo", 0.1618, 0.0949, 0.054], ["Te", 0.8281, 0.7606, 0.9819], ["Te", 0.8286, 0.7604, 0.1255], ["Mo", 0.3295, 0.4269, 0.0537], ["Te", 0.994, 0.0921, 0.9825], ["Te", 0.9939, 0.092, 0.1256], ["Mo", 0.4939, 0.7605, 0.0535], ["Te", 0.1566, 0.425, 0.9854], ["Te", 0.1603, 0.4256, 0.1242], ["Mo", 0.4934, 0.259, 0.0541], ["Te", 0.1613, 0.9276, 0.9825], ["Te", 0.1618, 0.9264, 0.1242], ["Mo", 0.6632, 0.5957, 0.054], ["Te", 0.3284, 0.2599, 0.9825], ["Te", 0.3281, 0.2609, 0.1256], ["Mo", 0.8286, 0.9259, 0.0538], ["Te", 0.4978, 0.5957, 0.9833], ["Te", 0.4953, 0.5945, 0.1251], ["Mo", 0.6606, 0.0946, 0.0538], ["Te", 0.3283, 0.7602, 0.9811], ["Te", 0.3287, 0.7618, 0.1249], ["Mo", 0.8297, 0.4264, 0.0537], ["Te", 0.4944, 0.0944, 0.9821], ["Te", 0.4936, 0.0928, 0.1253], ["Mo", 0.9934, 0.7595, 0.0534], ["Te", 0.6614, 0.4268, 0.9831], ["Te", 0.662, 0.4272, 0.1246], ["Mo", 0.99, 0.2559, 0.0543], ["Te", 0.6621, 0.9278, 0.9826], ["Te", 0.6612, 0.9271, 0.1246], ["O", 0.4014, 0.1486, 0.6198], ["O", 0.0141, 0.0162, 0.7106], ["O", 0.1467, 0.4005, 0.3211], ["O", 0.575, 0.9336, 0.7338], ["O", 0.46, 0.3526, 0.5768], ["O", 0.2268, 0.2892, 0.6687], ["O", 0.8819, 0.1596, 0.5392], ["O", 0.5287, 0.1185, 0.7472], ["O", 0.8522, 0.6911, 0.5884], ["O", 0.119, 0.2014, 0.7807], ["O", 0.8551, 0.3512, 0.5676], ["Hf", 0.2013, 0.1506, 0.7275], ["O", 0.3646, 0.8205, 0.3892], ["O", 0.7396, 0.7262, 0.7377], ["Hf", 0.9174, 0.2149, 0.621], ["O", 0.6701, 0.276, 0.6686], ["Zr", 0.6022, 0.8059, 0.3619], ["O", 0.315, 0.0545, 0.3588], ["Hf", 0.2107, 0.5616, 0.5921], ["Hf", 0.2259, 0.1274, 0.4022], ["O", 0.1122, 0.4507, 0.5264], ["Hf", 0.5739, 0.0258, 0.806], ["Hf", 0.0472, 0.5336, 0.7897], ["Hf", 0.4578, 0.1956, 0.7974], ["O", 0.2963, 0.7166, 0.5356], ["O", 0.5072, 0.9107, 0.4892], ["Hf", 0.9934, 0.9348, 0.6305], ["O", 0.4469, 0.4769, 0.4782], ["O", 0.5992, 0.259, 0.5116], ["O", 0.3936, 0.2687, 0.7257], ["O", 0.7974, 0.2629, 0.3287], ["O", 0.0716, 0.3963, 0.6295], ["Hf", 0.6223, 0.7992, 0.7631], ["Hf", 0.0497, 0.6871, 0.6633], ["Hf", 0.3335, 0.7342, 0.831], ["Zr", 0.2487, 0.4046, 0.501], ["Hf", 0.5336, 0.2339, 0.4406], ["O", 0.2768, 0.5378, 0.4401], ["Hf", 0.022, 0.5816, 0.4152], ["O", 0.1266, 0.6234, 0.3518], ["O", 0.8152, 0.9541, 0.7781], ["Hf", 0.7342, 0.583, 0.4128], ["O", 0.0414, 0.6066, 0.5843], ["Hf", 0.3863, 0.7497, 0.6848], ["Hf", 0.7599, 0.6478, 0.6609], ["O", 0.5424, 0.7254, 0.6945], ["O", 0.2515, 0.3086, 0.3972], ["O", 0.7706, 0.1777, 0.4554], ["O", 0.0871, 0.5933, 0.7181], ["Zr", 0.2771, 0.6745, 0.3103], ["O", 0.0563, 0.0143, 0.3527], ["O", 0.6012, 0.3735, 0.7844], ["O", 0.6281, 0.4924, 0.7023], ["O", 0.3466, 0.6992, 0.76], ["O", 0.2066, 0.2298, 0.5405], ["Zr", 0.5765, 0.5272, 0.5446], ["O", 0.6681, 0.7308, 0.5358], ["O", 0.3426, 0.8504, 0.2862], ["Hf", 0.1598, 0.3973, 0.6991], ["Hf", 0.1489, 0.7644, 0.5372], ["O", 0.7621, 0.0953, 0.6572], ["O", 0.2033, 0.5418, 0.8423], ["Zr", 0.8598, 0.5269, 0.5496], ["Hf", 0.4685, 0.9079, 0.5667], ["O", 0.5767, 0.0927, 0.5931], ["O", 0.9764, 0.2263, 0.7002], ["Hf", 0.4852, 0.4439, 0.7552], ["Hf", 0.2813, 0.9593, 0.6361], ["Hf", 0.2951, 0.2378, 0.6074], ["Hf", 0.8536, 0.7822, 0.5138], ["O", 0.0244, 0.8516, 0.8037], ["O", 0.3573, 0.1736, 0.4552], ["O", 0.5974, 0.9648, 0.3321], ["O", 0.5044, 0.7148, 0.4319], ["O", 0.4216, 0.6466, 0.336], ["Hf", 0.1933, 0.8777, 0.7853], ["O", 0.7312, 0.5735, 0.4949], ["Hf", 0.9202, 0.1539, 0.7733], ["O", 0.2096, 0.5805, 0.2422], ["O", 0.9514, 0.7846, 0.6878], ["Hf", 0.9311, 0.3312, 0.496], ["O", 0.8571, 0.5493, 0.6753], ["Zr", 0.6051, 0.0834, 0.6775], ["O", 0.5655, 0.1208, 0.3926], ["O", 0.8505, 0.9621, 0.4873], ["Hf", 0.2012, 0.3753, 0.8236], ["Hf", 0.9121, 0.8646, 0.7539], ["Hf", 0.8925, 0.9551, 0.4009], ["O", 0.2315, 0.7281, 0.6355], ["O", 0.3178, 0.4279, 0.8863], ["O", 0.1694, 0.7147, 0.4594], ["O", 0.3116, 0.9321, 0.5583], ["O", 0.999, 0.9372, 0.5497], ["O", 0.3635, 0.91, 0.8152], ["O", 0.7604, 0.1437, 0.7926], ["O", 0.0051, 0.2374, 0.8501], ["O", 0.4282, 0.9323, 0.6573], ["O", 0.6559, 0.9368, 0.567], ["O", 0.981, 0.7174, 0.5056], ["O", 0.0031, 0.4049, 0.4159], ["O", 0.8966, 0.4751, 0.4791], ["Hf", 0.3554, 0.7342, 0.4568], ["Hf", 0.7302, 0.1184, 0.3749], ["O", 0.1491, 0.7112, 0.821], ["O", 0.4553, 0.7594, 0.6076], ["O", 0.1889, 0.0631, 0.6498], ["O", 0.8655, 0.4549, 0.7801], ["O", 0.7769, 0.862, 0.3414], ["Zr", 0.581, 0.2645, 0.5888], ["Zr", 0.4176, 0.9704, 0.3455], ["O", 0.6068, 0.6165, 0.3761], ["O", 0.9192, 0.1379, 0.3774], ["Hf", 0.6309, 0.7828, 0.6086], ["O", 0.6052, 0.3984, 0.409], ["O", 0.5957, 0.6042, 0.6189], ["O", 0.8004, 0.8463, 0.6418], ["O", 0.6898, 0.458, 0.586], ["O", 0.0732, 0.0498, 0.4491], ["O", 0.5365, 0.8414, 0.8305], ["O", 0.7064, 0.9511, 0.4174], ["Hf", 0.0178, 0.104, 0.5211], ["O", 0.0704, 0.3873, 0.7702], ["O", 0.3253, 0.4957, 0.5668], ["O", 0.194, 0.8579, 0.7079], ["O", 0.2665, 0.0679, 0.7812], ["O", 0.3086, 0.4366, 0.7568], ["Hf", 0.732, 0.4097, 0.7255], ["O", 0.544, 0.6156, 0.8013], ["O", 0.2849, 0.5617, 0.6663], ["O", 0.0635, 0.2627, 0.4701], ["O", 0.103, 0.8425, 0.6086], ["O", 0.8821, 0.5906, 0.3822], ["O", 0.3892, 0.3219, 0.825], ["O", 0.5341, 0.1386, 0.8498], ["Zr", 0.4273, 0.5311, 0.4015], ["O", 0.8398, 0.7788, 0.433], ["Hf", 0.0746, 0.304, 0.3865], ["Hf", 0.7151, 0.0112, 0.4942], ["O", 0.0002, 0.1078, 0.6065], ["H", 0.1552, 0.586, 0.2161], ["H", 0.0504, 0.9875, 0.3165], ["H", 0.8397, 0.3495, 0.3182], ["H", 0.1349, 0.4237, 0.2857], ["H", 0.4092, 0.3615, 0.8597], ["H", 0.5125, 0.6061, 0.8371], ["H", 0.3095, 0.4854, 0.9094], ["H", 0.9564, 0.2556, 0.8749]]}, "definitions": "The barrier for holes is the channel's valence edge less the insulator's, and that for electrons is the insulator's conduction edge less the channel's. By our own rule, the glass's valence edge passes over one filled level for every 20 anions, which in oxides usually puts it 0.2 to 0.7 eV under the highest, and with nitrogen can put it further. Its conduction edge passes over up to as many empty levels that are spread over fewer than ten atoms.", "run_times": ["r²SCAN and HSE06 on the channel in our DFT code, 2 runs (3 to 12 atoms): 17 to 235 s each on 16 vCPUs (AMD EPYC, Intel Xeon).", "melt, quench and vibrations of the glass with PET-MAD, 6 runs (105 atoms): 1,433 to 2,146 s each on 4 vCPUs (AMD EPYC).", "r²SCAN relaxation of the glass in our DFT code, 6 runs (105 atoms): 159 to 619 s each on 16 vCPUs (AMD EPYC, Intel Xeon).", "levels of the glass in our DFT code, once with HSE06 and twice with dielectric-dependent PBE0, 6 runs (105 atoms): 418 to 557 s each on 16 vCPUs (AMD EPYC).", "melt and quench of the film with PET-MAD, 16 runs (147 atoms): 833 to 2,819 s each on 4 vCPUs (AMD EPYC, Intel Xeon).", "relaxation of the sheet on the film with PET-MAD and D3, 16 runs (183 atoms): 457 to 833 s each on 4 vCPUs (AMD EPYC).", "r²SCAN+rVV10 relaxation of the stack in our DFT code, 16 runs (183 atoms): 135 to 378 s each on 16 vCPUs (AMD EPYC, Intel Xeon)."]}